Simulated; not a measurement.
{"formula": "Pd17Se15", "space_group": "Pm-3m", "property": "relaxed structure and formation energy", "method": {"name": "r²SCAN", "program": "dft", "known_error": "On compounds other than oxides and halides in our tests, it missed measured formation enthalpies by 0.06 eV per atom and volumes by 1.6% on average. Its competing phases and elements may have used one too. Put on one zero, their energies agreed within 0.13 meV per atom in nine of ten, but about one magnetic run in fifty ended in another state."}, "notes": ["A learned potential took the relaxation's first steps, and DFT finished it. No distortion of lower symmetry was looked for, except any that an order of spins or orbitals brings, so the crystal may be unstable against one.", "The hull is built from a list of measured and predicted phases of these elements, in the same method. Most of those were relaxed by a learned potential and then loosely by DFT, which in a few left the potential's cell as it was.", "In our tests the cohesive energies of 22 transition metals missed by 0.4 eV per atom on average, and a compound carries its elements' errors in proportion.", "The states at the Fermi level are averaged over about 0.1 eV.", "A label such as Pd1 counts that element's sites, in the structure's order.", "The formation energy is relative to fcc Pd (ferromagnetic in r²SCAN, unlike the real metal; the moments lower that metal by about 10 meV per Pd atom) and trigonal Se.", "Our list of phases has no other structure of this formula, so none was compared."], "structure": {"cell": {"a": 10.695}, "sites": [["Pd", "1a", 0, 0, 0], ["Pd", "3c", 0, 0.5, 0.5], ["Pd", "6f", 0.2598, 0.5, 0.5], ["Pd", "24m", 0.1486, 0.1486, 0.3499], ["Se", "6e", 0.2414, 0, 0], ["Se", "12i", 0, 0.3306, 0.3306], ["Se", "12j", 0.5, 0.2699, 0.2699]], "relaxed_in": "r²SCAN", "before_relaxation": {"source": "a measured one from the Crystallography Open Database", "space_group": "Pm-3m", "cell": {"a": 10.606}, "sites": [["Pd", "1a", 0, 0, 0], ["Pd", "3c", 0, 0.5, 0.5], ["Pd", "6f", 0.2622, 0.5, 0.5], ["Pd", "24m", 0.1479, 0.1479, 0.3499], ["Se", "6e", 0.2429, 0, 0], ["Se", "12i", 0, 0.3316, 0.3316], ["Se", "12j", 0.5, 0.2703, 0.2703]]}}, "values": {"formation_energy_eV_per_atom": -0.375, "energy_above_hull_meV_per_atom": 0, "cohesive_energy_eV_per_atom": 3.74, "band_gap_eV": 0.0, "states_at_fermi_level_per_eV_per_atom": 0.43, "unenhanced_sommerfeld_coefficient_mJ_per_K2_per_mol_of_atoms": 1.0, "density_g_per_cm3": 8.13, "volume_Å3_per_atom": 19.12, "magnetic_order": "none", "dimensions_of_bonding": 3, "is_polar": false, "nearest_neighbours_Å": {"Pd–Se": 2.44}, "neighbours": {"Pd1": "6 Se at 2.58 Å [PdSe₆ octahedron]", "Pd2": "4 Se at 2.56 Å and 2 Pd at 2.78 Å", "Pd3": "4 Se at 2.46 Å and 1 Pd at 2.78 Å [PdSe₄, flat, with angles of 90 and 175°]", "Pd4": "4 Se (1 at 2.44, 2 at 2.52 and 1 at 2.53 Å) and 2 Pd at 3.04 Å [PdSe₄ square]", "Se1 and Se2": "5 Pd at 2.52 to 2.58 Å", "Se3": "4 Pd (2 at 2.44 and 2 at 2.46 Å)"}, "lowest_mixture_of_other_formulas": [{"formula": "PdSe", "space_group": "P4_2/m", "share_of_atoms": 0.771, "formation_energy_eV_per_atom": -0.389, "structure_is_from": "the Materials Project"}, {"formula": "Pd7Se4", "space_group": "P2_12_12", "share_of_atoms": 0.229, "formation_energy_eV_per_atom": -0.302, "structure_is_from": "the Materials Project"}], "energy_above_that_mixture_meV_per_atom": -5}, "measured": ["Measured at an unlisted temperature: a = 10.606 Å (Geller, Acta Crystallographica, 1962; COD 9011051). The relaxed volume is 2.5% larger. In the measured cell, the relaxed fractional coordinates put every atom within 0.03 Å of its measured place.", "The measured Debye temperature is 233 K, from the low-temperature heat capacity, on a polycrystal (Naren et al., arXiv:1011.4809, 2010).", "The measured electron–phonon coupling is 0.54, by McMillan's formula from the critical temperature, on a polycrystal (Naren et al., arXiv:1011.4809, 2010).", "The measured superconducting critical temperature is 2.2 K, by electrical resistivity, on a polycrystal (Naren et al., arXiv:1011.4809, 2010).", "The measured Sommerfeld coefficient is 22 mJ/K² per mole of formula units, from 2 to 15 K, by heat capacity, on a polycrystal (Naren et al., arXiv:1011.4809, 2010).", "Measured: Sommerfeld coefficient 0.688 mJ/(K²·mol of atoms) (polycrystal, heat capacity).", "Measured: density 8.33 g/cm³ (palladseite, calculated from X-ray cell).", "Measured: density 8.3 g/cm³ (palladseite, synthetic).", "Measured: volume 18.64 Å³/atom (diffraction)."], "notes_on_the_results": {"notes": ["Through its 4 to 6 Se, each Pd shares edges with 0 to 2 Pd, and corners with 11 to 24 Pd (Pd–Se–Pd 74 to 125°).", "The relaxed crystal is itself among the listed phases, one from the Materials Project, and the Materials Project or the COD lists a sample in its space group.", "No lower state came from starting with parallel spins."]}, "run_times": {"relaxation_and_ground_state": ["The learned potential PET-MAD, first guess at the structure, which DFT may not use (64 atoms): 13 s on 4 vCPUs (AMD EPYC).", "r²SCAN single point, 5 runs (64 atoms): from 91 s (32 k-points, light settings) to 5.5 min (32 k-points, spin-polarised, light settings) on 4 vCPUs, summing to 13 min.", "r²SCAN relaxation (64 atoms, 32 k-points, 5 steps): 1.9 min on 4 vCPUs (AMD EPYC 9R45).", "r²SCAN single point with band energies (64 atoms, 54 k-points, bands at 19 k-points): 4 s on one H100 GPU.", "Together these used 61 vCPU-minutes and 4 s of an H100."]}}